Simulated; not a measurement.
{"formula": "FrNpBr6", "space_group": "R-3m", "property": "magnetic ground state among collinear orders", "method": {"name": "r²SCAN+U (U = 1 eV on Np)", "program": "dft", "known_error": "Our tests don't give its error for the magnetic order of a compound of Np or Pu, and it can choose the wrong order, or give one to a crystal that really has none."}, "notes": ["The moments are spins alone, and a site's is that within a sphere whose radius is about 0.4 of its atom's shortest bond.", "The values with spin–orbit coupling rest on a further run, with no atom moved and the spins started along c. All the others leave it out. A small change in an actinide's spin doesn't show that the coupling matters little.", "Nearly all the compounds of Fr from which the hull is built are copies of like elements' compounds, so a missing competing phase is likelier than usual.", "The moments on neptunium are the spins alone, without the orbital moment, which opposes the spin and is usually as large or larger. The real moments on neptunium, and their order, may be quite different, or they may vanish."], "caution": "Some of these results are doubtful; see the notes after them.", "structure": {"cell": {"a": 10.684, "c": 9.702}, "sites": [["Fr", "3a", 0, 0, 0], ["Np", "3b", 0, 0, 0.5], ["Br", "18h", 0.1184, 0.8816, 0.6612]], "relaxed_in": "r²SCAN+U (U = 1 eV on Np)", "starting_structure": "a guess, made by putting other elements into another crystal's structure, with its cell estimated from like compounds, by learned potentials and a fit to DFT's volumes"}, "values": {"magnetic_order": "antiferromagnetic", "kind_of_order_is_decided_in_this_method": true, "net_moment_μB_per_formula_unit": 0.0, "site_moments_μB": {"Np": [2.5, -2.5], "Br": [0.09, -0.09]}, "with_spin_orbit": {"sizes_of_spin_moments_μB": {"Np": 2.29}}, "without_it_on_the_same_k_points": {"sizes_of_spin_moments_μB": {"Np": 2.5}}, "list_of_orders": [{"order": "the ground state's order (spins opposed in half of the Np–Np pairs at 6.94 Å and all at 7.02 Å)", "energy_meV_per_magnetic_atom": -4.1}, {"order": "spins opposed in half of the Np–Np pairs at 6.94 Å and none at 7.02 Å", "energy_meV_per_magnetic_atom": -4.1}, {"order": "spins opposed in all of the Np–Np pairs at 6.94 Å and none at 7.02 Å", "energy_meV_per_magnetic_atom": -3.6}, {"order": "spins opposed in none of the Np–Np pairs at 6.94 Å and all at 7.02 Å", "energy_meV_per_magnetic_atom": -2.2}, {"order": "parallel spins", "energy_meV_per_magnetic_atom": 0}]}, "ground_state": {"method": "r²SCAN+U", "program": "dft", "energy_above_hull_meV_per_atom": 68}, "notes_on_the_results": {"notes": ["By their coarse meshes of k-points, the list's energies can be several meV off.", "Spins are opposed in 2/3 of the Np–Np pairs at 6.96 Å and in 2/3 at 8.94 Å. The spins form alternating (110) layers, 5.3 Å apart. With its spins parallel, the net moment is 2.00 μB per formula unit, which counts the spin outside the spheres too.", "This is the lowest state found from seven collinear starts. The list's distances and energies, per Np, are from rougher runs with fewer k-points, on the structure relaxed from parallel spins. With the full k-points, and relaxed only where that promised a gain, this state lies 4.1 meV per Np below parallel spins. Relaxing this order promised next to no gain, so its structure is the one to which the parallel start relaxed. The list leaves out further states, from −1.3 up.", "An order of the f orbitals strains the crystal by up to 0.8% and shifts atoms by up to 0.01 Å, which is averaged out in the structure that is given.", "The electrons with a U may settle in several states, and this is the lowest that a search found in this cell. The orbitals with a U have less symmetry than the starting structure, and the atoms were free to follow. A run that starts from free atoms' orbitals, with high parallel spins, ends instead in a metal. Before DFT's relaxation, which may have begun from a structure that a learned potential had relaxed, that lies 39 meV per atom above the lowest state that a search of the orbitals finds."]}}